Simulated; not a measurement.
{"formula": "MgNiAu2O6", "space_group": "C2/c", "property": "magnetic moments under pressure", "method": {"name": "r²SCAN+U (U = 2.4 eV on Ni), from cells of slightly less and more volume with the shape and atoms relaxed, at 0 K", "program": "dft", "known_error": "In our tests of r²SCAN on three strongly magnetic metals, the net moment's fall with pressure was within 12% of the measured one in two of them, but three times too small in YFe₂, and in 29 crystals whose d ln m/d ln V was 1 or more, another meta-GGA found no magnetic order in half, and typically differed by a factor of two in the rest."}, "notes": ["The values leave out spin–orbit coupling.", "The remaining notes are on the crystal's structure and ground state.", "r²SCAN+U can choose the wrong magnetic order, or give one to a crystal that really has none."], "caution": "The crystal's structure or ground state is in some doubt; see the notes after the results.", "values": {"log_moment_slope_with_log_volume": 0.99, "hydrostatic_bulk_modulus_GPa": 118}, "structure": {"cell": {"a": 9.96, "b": 9.462, "c": 4.948, "beta": 90.96}, "sites": [["Mg", "4e", 0, 0.1083, 0.25], ["Ni", "4e", 0, 0.5952, 0.25], ["Au", "8f", 0.2507, 0.1471, 0.7307], ["O", "8f", 0.1107, 0.0584, 0.9293], ["O", "8f", 0.1064, 0.4451, 0.0677], ["O", "8f", 0.1118, 0.2546, 0.5071]], "relaxed_in": "r²SCAN+U (U = 2.4 eV on Ni)", "starting_structure": "a calculated one from the Alexandria database"}, "ground_state": {"method": "r²SCAN+U", "program": "dft", "energy_above_hull_meV_per_atom": 136, "magnetic_order": "ferrimagnetic"}, "notes_on_the_results": {"notes": ["With 2% less and more volume (steps of 0.02 in ln V), and the shape and atoms relaxed, in the same magnetic order, the pressure changes by +2.47 and −2.25 GPa, which is a bulk modulus of 118 GPa. Each 1% of volume changes a by 0.15%, b by 0.64% and c by 0.21%, and the angles too.", "The integral of the spin density's size, which is 0.32 μB per atom, changes by −2.11% when squeezed and by +1.86% when stretched, so d ln m/d ln V is 0.99.", "The remaining notes are on the crystal's structure and ground state.", "The crystal comes out as a metal with its U, which suits insulators: a U favours moments, and an order of charges or orbitals that would open a gap can be missed."]}, "run_times": {"this_property": ["r²SCAN+U relaxation in a fixed cell, 7 runs (20 atoms, 384 k-points, spin-polarised): from 28 s (1 step) to 3.3 min (5 steps) on 16 vCPUs, summing to 11 min."]}}